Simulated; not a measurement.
{"material": "amorphous Ge₄₇As₁₅Te₃₈", "family": "infrared chalcogenide glasses", "design": {"base": "Ge", "second": "As", "second_percent": 15, "third": "Te", "third_percent": 38, "fourth": null, "fourth_percent": 0}, "nominal_atomic_percent": {"As": 15.0, "Ge": 47.0, "Te": 38.0}, "method": "One cell of this glass, which learned potentials quenched from the melt and DFT then relaxed. One cell's values scatter about the glass's. The melts were cooled under a load, which was chosen to bring six trial glasses near their measured densities. So fast a quench leaves more disorder than a real glass has, and the composition may really crystallise or unmix. The cells were relaxed in r²SCAN+rVV10 at one k-point, without spin, first by VASP and then more tightly by our DFT code, which moved this cell's atoms by up to 0.21 Å. The density, the neighbours, the spectrum and HSE06's levels are our DFT code's, of the cells as it left them. The moduli, the formation energy and any dielectric constant are VASP's, of the cells as VASP had left them. A cell counts as relaxed if no force is over 0.15 eV/Å. A learned potential proposes how the ions follow a strain or a field, and directions in which it slides are pinned. That can leave one cell's modulus a fifth too high. The moduli are Voigt's averages, an upper bound. Neighbours are counted within 0.4 Å of the sum of their covalent radii but not across four-membered rings, and their means are over the atoms. The mean bond length averages each kind of bond's median. The formation energy is from the elements' crystals and molecules, whose runs had their own cutoff and k-meshes, with no correction. The electrons' responses are plain r²SCAN's. The spectrum is our DFT code's, of independent electrons on a 2×2×2 mesh, with the empty bands raised by HSE06's shift. Tauc's line is fitted where α is 100,000 to 400,000 per cm. The index is at 1550 nm, from that spectrum alone. The index leaves out the defects' absorption, below the Tauc gap or under 0.25 eV in r²SCAN. A nearly gapless cell's index can be a fifth from the others'. In plain r²SCAN this cell's gap is 0.33 eV at Γ, but 0.04 eV on the spectrum's mesh, so a gap at Γ overstates its band gap.", "check_against_measurements": {"summary": "Against measurements on chalcogenide films and glasses, this method's mean error, and its root-mean-square error in a change, were: density 3% low and 4% (32 cases, and 1 with no value); Young's modulus 14% low and 20% (32 cases); index 7% high and 11% (18 cases); dielectric constant κ 4% high and 24% (8 cases, and 2 with no value); Tauc gap 22% low and 29% (27 cases). Over amorphous materials of all sorts, they were 1% high and 2% for 50 bond lengths, and 1% high and 13% for 53 coordination numbers. Between like materials the Tauc gap did no better than predicting no change. There were too few cases to judge dielectric constant κ. No formation energy or thermal conductivity was compared. The check didn't have our DFT code's relaxation, spectra and levels, so the errors with those are untested.", "properties": {"density": {"bar": "met", "least_change_taken_as_resolved": "10%"}, "Young's modulus": {"bar": "missed, with an error in a change of 20%, against a bar of 13% and 44% for predicting no change", "least_change_taken_as_resolved": "22%"}, "refractive index": {"bar": "missed, with an error in a change of 11%, against a bar of 3.5% and 22% for predicting no change", "least_change_taken_as_resolved": "13%"}, "mean bond length": {"bar": "missed, with an error in a change of 2.7% among films, against a bar of 2% and 22% for predicting no change", "least_change_taken_as_resolved": "4%"}, "mean coordination number": {"bar": "missed, with an error in a change of 13% (15% among films), against a bar of 10% and 69% for predicting no change", "least_change_taken_as_resolved": "17%"}}, "failed": {"Tauc gap, between like materials": "an error in a change of 29%, against a bar of 9% and 24% for predicting no change"}}, "atoms_in_the_cell": {"As": 14, "Ge": 46, "Te": 37}, "density_g_per_cm3": 5.387, "youngs_modulus_gpa": null, "mean_coordination": 3.155, "mean_bond_length_angstrom": 2.611, "formation_energy_ev_per_atom": 0.084, "refractive_index": 4.711, "bulk_modulus_gpa": null, "shear_modulus_gpa": null, "hse06_gap_between_levels_at_gamma_ev": 0.488, "failures": ["It gave no response to a field. As VASP had left it, its gap in r²SCAN is under 0.25 eV, which is too narrow for a finite field."], "structure_from_the_learned_potential": {"cubic_cell_side_angstrom": 14.194, "positions_angstrom": {"As": [[2.403, 11.967, 5.698], [1.219, 13.655, 4.349], [8.138, 0.935, 5.075], [1.488, 7.002, 11.489], [0.876, 5.517, 1.681], [1.887, 13.614, 9.605], [8.879, 12.637, 11.335], [6.735, 0.886, 13.434], [6.487, 9.178, 10.117], [0.237, 1.255, 9.612], [6.031, 11.097, 4.537], [4.577, 0.54, 6.278], [5.848, 6.3, 1.309], [5.514, 8.634, 2.158]], "Ge": [[6.347, 10.553, 6.875], [10.272, 7.405, 8.656], [9.49, 8.699, 6.423], [6.6, 12.947, 12.12], [8.382, 1.403, 2.524], [2.104, 10.259, 3.991], [2.09, 2.883, 10.057], [3.921, 3.776, 8.167], [11.331, 2.981, 5.303], [10.527, 0.735, 0.283], [0.332, 6.729, 13.731], [11.498, 3.691, 2.938], [2.216, 11.336, 1.769], [1.356, 6.874, 3.738], [1.058, 5.016, 5.425], [0.279, 13.81, 13.628], [12.301, 1.6, 1.887], [2.303, 1.283, 5.661], [4.921, 10.615, 8.891], [0.582, 4.779, 10.756], [2.273, 13.235, 12.079], [13.382, 3.756, 6.558], [9.028, 0.917, 10.572], [7.949, 8.055, 2.747], [5.999, 2.034, 4.972], [3.096, 10.584, 12.157], [7.895, 5.676, 3.741], [0.727, 11.502, 9.075], [5.55, 4.632, 12.032], [8.933, 2.07, 12.891], [8.187, 4.599, 7.412], [11.523, 6.565, 11.828], [8.422, 10.691, 9.911], [9.294, 2.438, 6.651], [13.214, 5.061, 8.733], [5.146, 8.77, 12.153], [0.365, 1.673, 7.211], [10.79, 6.767, 0.13], [4.408, 12.896, 4.655], [13.651, 13.895, 6.017], [6.835, 7.444, 13.524], [10.957, 11.76, 12.658], [5.59, 2.194, 11.733], [8.305, 12.195, 4.39], [13.5, 7.966, 10.814], [7.463, 6.869, 9.112]], "Te": [[3.896, 5.441, 13.914], [0.527, 1.76, 0.958], [8.88, 8.803, 0.287], [12.679, 5.994, 2.708], [5.772, 2.151, 2.394], [3.965, 13.366, 2.045], [3.822, 8.167, 4.231], [4.86, 5.83, 9.782], [10.638, 1.06, 8.476], [8.008, 5.481, 12.267], [8.667, 11.621, 7.487], [5.257, 13.029, 9.827], [10.345, 12.414, 1.147], [14.073, 8.975, 4.256], [12.75, 8.613, 14.164], [13.066, 4.522, 12.827], [5.903, 4.453, 5.959], [6.863, 2.036, 9.432], [9.181, 4.164, 1.874], [13.099, 7.687, 8.156], [9.61, 9.748, 3.882], [7.636, 12.717, 1.808], [12.976, 11.692, 7.305], [13.904, 12.005, 1.248], [9.903, 5.941, 5.597], [2.543, 9.609, 8.456], [2.521, 9.238, 0.226], [10.745, 4.883, 9.791], [2.511, 3.342, 4.069], [5.509, 11.063, 13.579], [10.305, 9.122, 10.719], [12.163, 0.057, 12.365], [2.263, 5.834, 7.578], [13.95, 10.552, 11.322], [11.687, 0.4, 4.343], [6.872, 7.965, 6.558], [3.028, 1.722, 12.327]]}}, "structure_relaxed_by_dft": {"cubic_cell_side_angstrom": 14.109, "positions_angstrom": {"As": [[2.46, 11.87, 5.74], [1.212, 13.5, 4.397], [8.151, 0.997, 4.966], [1.323, 6.95, 11.454], [0.883, 5.414, 1.61], [2.016, 13.683, 9.599], [8.899, 12.62, 11.189], [6.672, 0.943, 13.227], [6.416, 9.159, 10.113], [0.25, 1.307, 9.633], [5.991, 10.968, 4.476], [4.616, 0.518, 6.286], [5.838, 6.181, 1.228], [5.419, 8.505, 2.029]], "Ge": [[6.328, 10.52, 6.826], [10.23, 7.398, 8.526], [9.552, 8.559, 6.248], [6.652, 12.845, 12.075], [8.314, 1.408, 2.415], [2.143, 10.176, 4.012], [2.037, 2.985, 10.183], [3.815, 3.745, 8.146], [11.37, 3.006, 5.252], [10.426, 0.778, 0.307], [0.178, 6.587, 13.632], [11.506, 3.606, 2.868], [2.225, 11.281, 1.795], [1.359, 6.813, 3.645], [1.075, 5.0, 5.391], [0.255, 13.636, 13.563], [12.32, 1.472, 1.887], [2.338, 1.247, 5.689], [4.93, 10.652, 8.859], [0.404, 4.767, 10.769], [2.32, 13.255, 12.11], [13.353, 3.741, 6.556], [9.057, 1.021, 10.35], [7.904, 7.976, 2.631], [5.994, 2.05, 4.946], [2.859, 10.609, 11.993], [7.949, 5.615, 3.764], [0.862, 11.559, 9.132], [5.48, 4.309, 11.902], [8.827, 2.064, 12.736], [8.015, 4.326, 7.713], [11.353, 6.441, 11.712], [8.379, 10.651, 9.839], [9.339, 2.49, 6.552], [13.001, 4.986, 8.737], [4.933, 8.771, 12.093], [0.39, 1.669, 7.238], [10.559, 6.675, 0.056], [4.433, 12.806, 4.645], [13.575, 13.773, 6.088], [6.71, 7.299, 13.28], [10.881, 11.706, 12.593], [5.269, 1.847, 11.371], [8.217, 12.112, 4.401], [13.235, 8.065, 10.834], [7.368, 6.843, 9.057]], "Te": [[3.877, 5.244, 13.848], [0.57, 1.767, 0.844], [8.736, 8.735, 0.121], [12.649, 5.936, 2.739], [5.725, 2.211, 2.374], [3.984, 13.292, 2.039], [3.835, 8.07, 4.215], [4.769, 5.763, 9.779], [10.72, 1.016, 8.307], [7.917, 5.197, 12.221], [8.537, 11.738, 7.452], [5.146, 13.085, 9.889], [10.281, 12.325, 1.173], [14.007, 8.894, 4.256], [12.567, 8.512, 14.042], [12.827, 4.402, 12.83], [5.864, 4.392, 6.058], [7.011, 2.122, 9.082], [9.187, 4.16, 1.824], [12.95, 7.524, 8.035], [9.534, 9.733, 3.755], [7.544, 12.658, 1.823], [12.926, 11.628, 7.49], [13.76, 11.922, 1.344], [10.139, 6.069, 5.273], [2.573, 9.59, 8.479], [2.499, 9.252, 0.199], [10.546, 4.76, 9.729], [2.472, 3.248, 4.041], [5.576, 10.963, 13.53], [10.519, 9.313, 10.418], [12.099, 0.057, 12.306], [2.323, 5.911, 7.483], [0.043, 10.717, 11.463], [11.638, 0.405, 4.429], [6.913, 7.92, 6.531], [2.791, 1.911, 12.553]]}}, "structure_as_vasp_had_left_it": {"cubic_cell_side_angstrom": 14.128, "positions_angstrom": {"As": [[2.466, 11.872, 5.763], [1.184, 13.494, 4.432], [8.157, 1.019, 4.937], [1.365, 6.964, 11.485], [0.936, 5.422, 1.6], [1.969, 13.647, 9.614], [8.919, 12.619, 11.217], [6.695, 0.967, 13.255], [6.396, 9.169, 10.076], [0.255, 1.306, 9.654], [6.026, 11.016, 4.462], [4.613, 0.518, 6.268], [5.838, 6.194, 1.235], [5.451, 8.541, 2.038]], "Ge": [[6.305, 10.531, 6.82], [10.239, 7.373, 8.509], [9.593, 8.615, 6.247], [6.662, 12.898, 12.078], [8.308, 1.436, 2.376], [2.146, 10.174, 4.035], [2.081, 2.954, 10.219], [3.845, 3.757, 8.12], [11.406, 2.99, 5.242], [10.452, 0.774, 0.256], [0.192, 6.585, 13.653], [11.515, 3.631, 2.862], [2.208, 11.287, 1.82], [1.38, 6.828, 3.658], [1.054, 5.019, 5.406], [0.236, 13.666, 13.632], [12.285, 1.499, 1.872], [2.321, 1.245, 5.69], [4.884, 10.682, 8.854], [0.453, 4.771, 10.794], [2.263, 13.273, 12.125], [13.365, 3.755, 6.582], [9.062, 1.004, 10.339], [7.915, 7.994, 2.659], [5.986, 2.053, 4.928], [3.05, 10.693, 12.089], [7.984, 5.645, 3.809], [0.815, 11.509, 9.15], [5.478, 4.318, 11.914], [8.849, 2.054, 12.725], [8.017, 4.318, 7.72], [11.343, 6.494, 11.749], [8.349, 10.66, 9.874], [9.355, 2.508, 6.528], [13.045, 5.009, 8.774], [4.993, 8.734, 12.101], [0.378, 1.668, 7.25], [10.612, 6.691, 0.109], [4.426, 12.819, 4.636], [13.55, 13.774, 6.122], [6.76, 7.287, 13.31], [10.939, 11.668, 12.61], [5.272, 1.834, 11.39], [8.253, 12.175, 4.402], [13.3, 8.081, 10.884], [7.404, 6.848, 9.024]], "Te": [[3.862, 5.321, 13.845], [0.533, 1.779, 0.894], [8.766, 8.737, 0.137], [12.701, 5.939, 2.73], [5.711, 2.234, 2.358], [3.957, 13.304, 2.031], [3.873, 8.081, 4.218], [4.802, 5.767, 9.768], [10.734, 1.048, 8.307], [7.933, 5.177, 12.235], [8.532, 11.719, 7.487], [5.111, 13.135, 9.915], [10.295, 12.356, 1.165], [14.015, 8.906, 4.254], [12.611, 8.531, 14.083], [12.841, 4.426, 12.819], [5.858, 4.397, 6.057], [7.012, 2.119, 9.085], [9.194, 4.204, 1.834], [12.996, 7.576, 8.1], [9.557, 9.766, 3.743], [7.55, 12.685, 1.819], [12.917, 11.595, 7.491], [13.752, 11.924, 1.364], [10.196, 6.103, 5.29], [2.554, 9.557, 8.477], [2.514, 9.271, 0.218], [10.562, 4.796, 9.746], [2.467, 3.26, 4.056], [5.559, 10.998, 13.528], [10.432, 9.244, 10.471], [12.134, 0.02, 12.303], [2.339, 5.92, 7.493], [14.052, 10.707, 11.454], [11.658, 0.396, 4.405], [6.945, 7.937, 6.506], [2.808, 1.838, 12.62]]}}, "notes_on_the_results": {"why_null": "Values of youngs_modulus_gpa, bulk_modulus_gpa and shear_modulus_gpa that aren't known to be sound are left out."}, "run_times": ["melt and quench on a learned NEP in LAMMPS, and an anneal on PET-MAD-S 1.6, 6 runs (97 to 103 atoms): 923 to 2,064 s each on 4 vCPUs (AMD EPYC).", "r²SCAN+rVV10 relaxation in our DFT code, 6 runs (97 to 103 atoms): 50 to 300 s each on 8 vCPUs (AMD EPYC, Intel Xeon).", "r²SCAN optical spectrum and HSE06 levels in our DFT code, 6 runs (97 to 103 atoms): 86 to 171 s each on 16 vCPUs (AMD EPYC, Intel Xeon)."]}